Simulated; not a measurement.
{"formula": "RbPbBr2Cl", "space_group": "I4/mcm", "property": "spin–orbit splittings at the band edges", "method": {"name": "r²SCAN with spin–orbit coupling", "program": "dft", "known_error": "In our tests on 11 semiconductors with no atom heavier than tellurium, r²SCAN's split-off energies were typically 5% under the measured ones (in Carrier and Wei, arXiv:cond-mat/0403409), while its gaps are usually too narrow, and its spin splittings have had only one test against measurement (Sakano et al., arXiv:1205.3005)."}, "notes": ["The bands, and so the gap, were made self-consistent with spin–orbit coupling, with no atom moved.", "The crystal has an inversion, which with time reversal keeps every level twofold, so no band's spins are split.", "The remaining notes are on the crystal's structure and ground state.", "Without spin–orbit coupling, the gap in r²SCAN+rVV10 of a halide of Tl or Pb is typically about 10% too narrow.", "With spin–orbit coupling a gap in r²SCAN+rVV10 is usually too narrow, so it needn't be nearer the real one than the gap without."], "values": {"r²SCAN_gap_without_the_coupling_eV": 2.54, "r²SCAN_gap_with_the_coupling_eV": 1.4, "valence_top_at": "Γ", "conduction_bottom_at": "Γ", "valence_spin_splitting_meV": 0, "valence_spin_splitting_coefficient_α_eV_Å": 0, "conduction_spin_splitting_meV": 0, "conduction_spin_splitting_coefficient_α_eV_Å": 0}, "structure": {"cell": {"a": 8.075, "c": 11.376}, "sites": [["Rb", "4b", 0, 0.5, 0.25], ["Pb", "4c", 0, 0, 0], ["Br", "8h", 0.1758, 0.6758, 0], ["Cl", "4a", 0, 0, 0.25]], "relaxed_in": "r²SCAN+rVV10", "starting_structure": "a calculated one, made by putting other elements into a structure from the Materials Project or the Crystallography Open Database and relaxing it with the learned potential PET-OMat"}, "ground_state": {"method": "r²SCAN+rVV10", "program": "dft", "energy_above_hull_meV_per_atom": 54, "magnetic_order": "none"}, "notes_on_the_results": {"notes": ["Without the coupling, the conduction edge at Γ has three levels within 89 meV. With it, the second pair of levels there lies 1.45 eV higher than the first, and the third 1.65 eV higher. The closest fit to one threefold level has a split-off energy of 1.55 eV. That doesn't count as a value, since without the coupling another level lies 1.32 eV higher, and the coupling here may be strong enough to mingle the two.", "Without the coupling, the valence edge isn't a threefold level that lies clear of the other bands, so it gets no split-off energy."]}, "run_times": {"this_property": ["r²SCAN single point, 2 runs (10 atoms): 7 s (3×3×3 k-mesh) and 11 s (5×5×5 k-mesh) on 4 vCPUs (Intel Xeon).", "r²SCAN single point with band energies, 2 runs (10 atoms, 3×3×3 k-mesh): 8 s (bands at 3 k-points) and 17 s (bands at 37 k-points) on 4 vCPUs (Intel Xeon).", "r²SCAN+SOC single point with band energies (10 atoms, 3×3×3 k-mesh, with a search for the band edges over many further k-points): 10 s on 16 vCPUs (Intel Xeon).", "Together these used 5.5 vCPU-minutes."]}}